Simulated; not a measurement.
{"formula": "NiAu2AlO6", "space_group": "C2/c", "property": "magnetic ordering temperature, exchange couplings and magnons", "method": {"name": "r²SCAN+U (U = 2.4 eV on Ni) fit to collinear orders' energies, with a classical Monte Carlo", "program": "The DFT code and UppASD 6.0.2", "known_error": "On oxides and fluorides with a U it was mostly too low, and came within a quarter of the measured ordering temperature for 7 of 9 in our first test but only 1 of 11 in a second, where it gave 0.1 to 2 times the measured one, and it was far too high for a ferromagnetic iodide."}, "notes": ["The couplings are from the energies of collinear orders, with the relaxed crystal held. 16 runs were made, in cells of up to 40 atoms. The k-meshes have 24 to 48 points.", "The magnons are from linear spin-wave theory without anisotropy.", "The Curie–Weiss temperature is much rougher than an ordering temperature, and can have the wrong sign where couplings compete.", "A coupling's neighbours are the number of such pairs that an atom of its first site has, on average.", "With the same couplings, quantum spins S would have mean-field and Curie–Weiss temperatures (S + 1)/S times as large as these classical ones.", "With a U the couplings and magnons may still be too strong. Classical spins order too low, which can hide that in the temperature.", "The values leave out spin–orbit coupling.", "The remaining notes are on the crystal's structure and ground state.", "In our tests on oxides, the gap in r²SCAN with a U missed measured ones by 0.5 eV on average, and was about as often too wide as too narrow.", "r²SCAN+U can choose the wrong magnetic order, or give one to a crystal that really has none."], "caution": "Some of these results are doubtful; see the notes after them.", "values": {"neel_temperature_K": 24, "mean_field_temperature_K": 41, "curie_weiss_temperature_K": -17, "model_keeps_the_order": true, "magnon_bandwidth_meV": 28, "fastest_magnon_speed_km_per_s": 8.9, "slowest_magnon_speed_km_per_s": 4.5, "mean_spins_with_what_they_induce_μB": {"Ni": 1.0}, "chief_couplings": [{"pair": "Ni–Ni", "distance_Å": 3.24, "neighbours": 2, "spins": "opposed", "J_meV": -3.75}, {"pair": "Ni–Ni", "distance_Å": 6.02, "neighbours": 2, "spins": "parallel", "J_meV": 1.61}]}, "structure": {"cell": {"a": 11.033, "b": 7.259, "c": 5.607, "beta": 101.28}, "sites": [["Ni", "4e", 0, 0.1122, 0.25], ["Au", "8f", 0.24, 0.362, 0.2387], ["Al", "4e", 0, 0.714, 0.25], ["O", "8f", 0.0697, 0.2929, 0.087], ["O", "8f", 0.0854, 0.0803, 0.6295], ["O", "8f", 0.1649, 0.3844, 0.7149]], "relaxed_in": "r²SCAN+U (U = 2.4 eV on Ni)", "starting_structure": "a calculated one from the Alexandria database"}, "ground_state": {"method": "r²SCAN+U", "program": "dft", "energy_above_hull_meV_per_atom": 133, "magnetic_order": "antiferromagnetic"}, "notes_on_the_results": {"notes": ["They are fitted to E = −Σ J e·e over pairs of unit vectors, so a positive J favours parallel spins. There are 7 couplings, out to 7.3 Å, which take in those of longer bonds. Of the couplings, 5 are too small to tell from none, and taken as none. The fit misses the energies by 0.14 meV per spin, where those energies span 11 meV per spin. So large a misfit could hide weak couplings that matter, so the results are rough.", "All of one atom's couplings add up to: Ni +10.7 meV. In such a sum each counts as positive where it favours this order. In the model, parallel spins lie 7.5 meV per spin above this order, with the structure held.", "In the model this order is stable against every small turn, so no spiral, canting or other order lies lower."]}, "run_times": {"this_property": ["r²SCAN+U single point, 14 runs (40 atoms, 24 k-points, spin-polarised): 14 to 28 s each on 16 vCPUs (AMD EPYC), summing to 4.9 min.", "r²SCAN+U single point, 2 runs (20 atoms, 48 k-points, spin-polarised): 31 to 45 s each on 4 vCPUs (AMD EPYC).", "UppASD, classical Heisenberg Monte Carlo temperature scan with the model's ground state and spin waves (4 spins and 8 couplings per cell, supercells of some thousands of spins): 13 s on 16 vCPUs (Intel Xeon).", "Together these used 86 vCPU-minutes."]}}